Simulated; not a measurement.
{"formula": "CsRbBrCl", "space_group": "F-43m", "property": "relaxed structure and formation energy", "method": {"name": "r²SCAN+rVV10", "program": "dft"}, "notes": ["A learned potential took the relaxation's first steps, and DFT finished it. No distortion of lower symmetry was looked for, except any that an order of spins or orbitals brings, so the crystal may be unstable against one.", "The hull is built from a list of measured and predicted phases of these elements, in the same method. Most of those were relaxed by a learned potential and then loosely by DFT, which in a few left the potential's cell as it was.", "The formation energy is relative to bcc Cs, bcc Rb, solid Br₂ and Cl₂ molecules.", "Our list of phases has no other structure of this formula, so none was compared.", "The gap of a halide in r²SCAN+rVV10 is typically 25 to 35% too narrow, by our tests."], "values": {"formation_energy_eV_per_atom": -2.146, "energy_above_hull_meV_per_atom": 24, "cohesive_energy_eV_per_atom": 3.25, "band_gap_eV": 5.48, "gap_is_direct": false, "least_direct_gap_eV": 5.5, "density_g_per_cm3": 4.04, "volume_Å3_per_atom": 34.31, "magnetic_order": "none", "dimensions_of_bonding": 3, "is_polar": false, "nearest_neighbours_Å": {"Cs–Br": 3.55, "Cs–Cl": 3.55, "Rb–Br": 3.55}, "neighbours": {"Cs": "4 Br at 3.55 Å and 4 Cl at 3.55 Å [CsBr₄Cl₄ cube]", "Rb": "4 Br at 3.55 Å and 4 Cl at 3.55 Å [RbBr₄Cl₄ cube]", "Br": "4 Rb at 3.55 Å and 4 Cs at 3.55 Å", "Cl": "4 Cs at 3.55 Å and 4 Rb at 3.55 Å"}, "lowest_mixture_of_other_formulas": [{"formula": "CsBr", "space_group": "Pm-3m", "share_of_atoms": 0.5, "formation_energy_eV_per_atom": -2.06, "structure_is_from": "the Materials Project"}, {"formula": "RbCl", "space_group": "Pm-3m", "share_of_atoms": 0.5, "formation_energy_eV_per_atom": -2.282, "structure_is_from": "the Materials Project"}], "energy_above_that_mixture_meV_per_atom": 24}, "structure": {"cell": {"a": 8.188}, "sites": [["Cs", "4a", 0, 0, 0], ["Rb", "4b", 0.5, 0.5, 0.5], ["Br", "4c", 0.25, 0.25, 0.25], ["Cl", "4d", 0.75, 0.75, 0.75]], "relaxed_in": "r²SCAN+rVV10", "before_relaxation": {"source": "a calculated one from the Alexandria database", "space_group": "F-43m", "cell": {"a": 8.431}, "sites": [["Cs", "4a", 0, 0, 0], ["Rb", "4b", 0.5, 0.5, 0.5], ["Br", "4c", 0.25, 0.25, 0.25], ["Cl", "4d", 0.75, 0.75, 0.75]]}}, "notes_on_the_results": {"notes": ["The RbCl in the mixture lies 5 meV per atom below its usual form, which is in space group Fm-3m (COD 9009736).", "No moments survive from a start with parallel spins.", "The band gap is indirect, from X to Γ. The least direct gap lies at Γ."], "on_the_method": {"known_error": "On compounds with a large volume per atom in our tests, it missed measured formation enthalpies by 0.06 eV per atom and volumes by 1.7% on average. Its competing phases and elements may have used any of our builds. Put on one zero, their energies agreed within 0.13 meV per atom in nine of ten, but about one magnetic run in fifty ended in another state."}}, "run_times": {"relaxation_and_ground_state": ["The learned potential PET-MAD, first guess at the structure, which DFT may not use (4 atoms): 17 s on 4 vCPUs (AMD EPYC).", "r²SCAN+rVV10 single point, 2 runs (4 atoms): 5 s (7×7×7 k-mesh) and 6 s (4×4×4 k-mesh, spin-polarised) on 4 vCPUs (Intel Xeon).", "r²SCAN+rVV10 relaxation (4 atoms, 4×4×4 k-mesh, 5 steps): 7 s on 4 vCPUs (Intel Xeon).", "r²SCAN+rVV10 single point with band energies, 2 runs (4 atoms, 4×4×4 k-mesh): 6 s (bands at 12 k-points) and 10 s (bands at 33 k-points) on 4 vCPUs (Intel Xeon).", "Together these used 3.4 vCPU-minutes."]}}